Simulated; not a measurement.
{"formula": "Ca2VF8", "space_group": "C2/m", "property": "relaxed structure and formation energy", "method": {"name": "r²SCAN+U (U = 1 eV on V)", "program": "dft", "known_error": "On oxides and halides with a U in our tests, it missed measured formation enthalpies by 0.03 eV per atom and volumes by 1% on average. Its competing phases and elements may have used one too. Put on one zero, their energies agreed within 0.13 meV per atom in nine of ten, but about one magnetic run in fifty ended in another state."}, "notes": ["A learned potential took the relaxation's first steps, and DFT finished it. No distortion of lower symmetry was looked for, except any that an order of spins or orbitals brings, so the crystal may be unstable against one.", "The hull is built from a list of measured and predicted phases of these elements, in the same method. Most of those were relaxed by a learned potential and then loosely by DFT, which in a few left the potential's cell as it was.", "The energies of the metals with a U, and of O₂, F₂ and Cl₂, each have a shift that is fitted to measured formation enthalpies.", "In our tests on fluorides of Cr and Co, the method favoured the metal's higher valence by about 0.2 eV per metal atom, which bears on the energy above the hull.", "A label such as F1 counts that element's sites, in the structure's order.", "The formation energy is relative to fcc Ca, V's fitted energy and F₂'s fitted energy.", "Our list of phases has no other structure of this formula, so none was compared.", "In our tests on five chlorides and bromides, the gap in r²SCAN with a U was up to 1.5 eV too narrow. We have tested no fluoride, whose gap may be several eV too narrow.", "r²SCAN+U can choose the wrong magnetic order, or give one to a crystal that really has none.", "A U can give moments to a compound with one d electron that really has none, as it does the metal SrVO₃, and VO₂, whose ions really pair."], "caution": "Some of these results are doubtful; see the notes after them.", "structure": {"cell": {"a": 9.479, "b": 7.186, "c": 4.497, "beta": 109.93}, "sites": [["Ca", "4i", 0.3414, 0, 0.6389], ["V", "2a", 0, 0, 0], ["F", "4i", 0.1178, 0, 0.7677], ["F", "4i", 0.4075, 0, 0.1899], ["F", "8j", 0.1288, 0.1796, 0.2631]], "relaxed_in": "r²SCAN+U (U = 1 eV on V)", "before_relaxation": {"source": "a guess, made by putting other elements into another crystal's structure, and relaxing or resizing it with learned potentials", "space_group": "C2/m", "cell": {"a": 9.504, "b": 7.191, "c": 4.494, "beta": 109.89}, "sites": [["Ca", "4i", 0.3409, 0, 0.6381], ["V", "2a", 0, 0, 0], ["F", "4i", 0.12, 0, 0.7706], ["F", "4i", 0.4067, 0, 0.1889], ["F", "8j", 0.128, 0.1801, 0.2654]]}}, "values": {"formation_energy_eV_per_atom": -3.712, "energy_above_hull_meV_per_atom": 0, "band_gap_eV": 1.73, "gap_is_direct": false, "least_direct_gap_eV": 1.75, "density_g_per_cm3": 3.26, "volume_Å3_per_atom": 13.09, "magnetic_order": "ferromagnetic", "kind_of_order_is_decided_in_this_method": false, "net_moment_μB_per_formula_unit": 1.0, "dimensions_of_bonding": 3, "is_polar": false, "nearest_neighbours_Å": {"V–F": 1.77, "Ca–F": 2.24}, "neighbours": {"Ca": "8 F at 2.24 to 2.50 Å [CaF₈ triangular dodecahedron]", "V": "6 F (2 at 1.77 and 4 at 1.89 Å) [VF₆ octahedron, angles 86 to 94°]", "F1": "1 V at 1.77 Å and 1 Ca at 2.38 Å", "F2": "3 Ca (1 at 2.24, 1 at 2.31 and 1 at 2.34 Å)", "F3": "1 V at 1.89 Å and 2 Ca at 2.34 and 2.50 Å"}, "shortest_distances_of_other_pairs_Å": {"Ca–V": 3.52, "Ca–Ca": 3.6}, "lowest_mixture_of_other_formulas": [{"formula": "CaVF6", "space_group": "R-3", "share_of_atoms": 0.727, "formation_energy_eV_per_atom": -3.495, "structure_is_from": "the Materials Project"}, {"formula": "CaF2", "space_group": "Fm-3m", "share_of_atoms": 0.273, "formation_energy_eV_per_atom": -4.259, "structure_is_from": "the Materials Project"}], "energy_above_that_mixture_meV_per_atom": -9}, "notes_on_the_results": {"notes": ["The lowest orders that were compared lie within 1 meV per magnetic atom of each other, so in this method the crystal would order only below about 10 K, if at all, unless other pairs of spins couple more strongly.", "Through its 8 F, Ca shares edges with 4 Ca and 1 V, and corners with 2 Ca and 3 V. Through its 6 F, V shares edges with 2 Ca, and corners with 6 Ca.", "The relaxed crystal is itself among the listed phases, one built by analogy with a form of Ca₂PbF₈.", "The magnetic order is undecided, since the lowest states are too close to rank with confidence.", "Occupations of the d shells' natural orbitals, out of 1 for each spin, with U = 1 eV on V: V, majority 0.99, 0.31, 0.25, 0.20 × 2 and minority 0.28, 0.24, 0.17 × 2, 0.11.", "The electrons with a U may settle in several states, and this is the lowest that a search found in this cell.", "The band gap is indirect, from a point near k = (0.76, 0.46, −0.35) to the zone-boundary point k = (0, 0, 0.5). Both edges of the gap belong to the majority spin. The least direct gap within one spin lies at the zone-boundary point k = (0.5, 0.5, −0.5). Here k is in the reciprocal axes of the conventional cell."]}, "run_times": {"relaxation_and_ground_state": ["The learned potential PET-OMat, first guess at the structure, which DFT may not use (11 atoms): 11 s on 4 vCPUs (AMD EPYC).", "r²SCAN+U single point, 12 runs: from 6 s (11 atoms, 36 k-points, spin-polarised, light settings) to 22 s (22 atoms, 40 k-points, spin-polarised, light settings) on 4 vCPUs (AMD EPYC), summing to 2.7 min.", "r²SCAN+U single point, 4 runs (spin-polarised): from 10 s (22 atoms, 40 k-points, light settings) to 25 s (22 atoms, 144 k-points) on 16 vCPUs (AMD EPYC), summing to 62 s.", "r²SCAN+U search for the lowest filling of the orbitals, 2 runs (11 atoms, 24 k-points, spin-polarised, light settings): 7 to 35 s each on 4 vCPUs (AMD EPYC).", "r²SCAN+U relaxation (11 atoms, 75 k-points, spin-polarised, 7 steps): 13 s on 16 vCPUs (AMD EPYC).", "r²SCAN+U single point with band energies, 2 runs (11 atoms, 288 k-points, spin-polarised): 10 s (bands at 51 k-points) and 15 s (bands at 130 k-points) on 16 vCPUs (AMD EPYC).", "Together these used 41 vCPU-minutes."]}}